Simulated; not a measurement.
{"formula": "RaNiH4", "space_group": "Cmcm", "property": "band gap", "method": {"name": "HSE06, without phonons or spin–orbit coupling, but for the values that name the coupling", "program": "dft", "known_error": "In our tests on eight compounds of Cr, Fe, Co or Ni without moments, HSE06's gap was always wider than the measured one, by 0.5 to 2.3 eV, about as much as it lay above plain r²SCAN's."}, "notes": ["HSE06's band edges were sought on its k-mesh, at points where the ground state's bands lie at or near their edges, and where its own levels pointed to a narrower gap. So a place that symmetry doesn't fix is usually taken from those bands, and is only rough.", "The change that spin–orbit coupling makes to the gap is from HSE06 made self-consistent with it.", "Coordinates of k are in the reciprocal axes of the conventional cell.", "The remaining notes are on the crystal's structure and ground state.", "Nearly all the compounds of Ra from which the hull is built are copies of like elements' compounds, so a missing competing phase is likelier than usual."], "structure": {"cell": {"a": 5.44, "b": 11.084, "c": 4.9}, "sites": [["Ra", "4c", 0, 0.1403, 0.25], ["Ni", "4c", 0, 0.4487, 0.25], ["H", "8f", 0, 0.4241, 0.5711], ["H", "8g", 0.25, 0.871, 0.25]], "relaxed_in": "r²SCAN", "starting_structure": "a guess, made by putting other elements into another crystal's structure, with its cell estimated from like compounds, by learned potentials and a fit to DFT's volumes"}, "values": {"band_gap_eV": 0.25, "gap_type": "indirect", "valence_top_at": "near k = (0.4, 0, 0)", "conduction_bottom_at": "Γ", "least_direct_gap_eV": 0.95, "least_direct_gap_at": "Γ", "band_gap_with_spin_orbit_eV": 0.26, "least_direct_gap_with_spin_orbit_eV": 0.94}, "ground_state": {"method": "r²SCAN", "program": "dft", "energy_above_hull_meV_per_atom": 26, "band_gap_eV": 0.0, "band_gap_with_spin_orbit_eV": 0.0, "magnetic_order": "none"}, "run_times": {"this_property": ["HSE06 single point with band energies, 2 runs (12 atoms, 90 k-points): 25 s (bands at 5 k-points) and 29 s (bands at 4 k-points) on 16 vCPUs (Intel Xeon).", "HSE06 single point (12 atoms, 90 k-points): 13 s on 16 vCPUs (AMD EPYC).", "HSE06+SOC single point with band energies, 2 runs (12 atoms, 90 k-points): 1.8 h (bands at 1 k-point) and 1.9 h (bands at 4 k-points) on 32 vCPUs (Intel Xeon).", "Together these used 118 vCPU-hours."]}}